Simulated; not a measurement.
{"formula": "K3Ta3O6(BO3)2", "space_group": "P-62m", "property": "Seebeck coefficient against doping and temperature", "of": {"carriers": "electrons"}, "method": {"name": "Boltzmann equation at a constant relaxation time, on r²SCAN's bands with spin–orbit coupling", "program": "The DFT code and BoltzTraP2 26.3.1", "known_error": "In our only tests with gaps over 1 eV in r²SCAN, on three oxides and TiCoSb, whose gaps reach 2.2 eV, it fell short of all 14 measured coefficients, typically by a third."}, "notes": ["BoltzTraP2 interpolated the bands from 66 k-points that symmetry leaves distinct, and misses further points near the edges by about 4 meV.", "Each mass is that of one parabolic band with as many electrons and the same conductivity or Seebeck coefficient.", "The values without an axis are for grains of all orientations side by side.", "While one sign of carrier conducts, the coefficient depends on how the relaxation time changes with energy, and not on its length. The second set of values has scattering in proportion to the density of states, which in doped crystals missed measurements by more, nearly always falling short, and sometimes had the wrong sign.", "Doping only moves the Fermi level in the static crystal's bands, which is crude at 10²¹ per cm³. Phonon drag and polarons are left out, and whether the crystal can be so doped or so heated isn't calculated.", "The remaining notes are on the crystal's structure and ground state.", "In a wide-gap oxide of Ti, V, Nb, Ta, Mo or W, the gap in r²SCAN is typically 0 to 15% below the measured edge of absorption, by our tests."], "structure": {"cell": {"a": 8.804, "c": 3.904}, "sites": [["K", "3f", 0.4045, 0, 0], ["Ta", "3g", 0.7537, 0, 0.5], ["B", "2d", "1/3", "2/3", 0.5], ["O", "3f", 0.7367, 0, 0], ["O", "3g", 0.1802, 0, 0.5], ["O", "6k", 0.1879, 0.6846, 0.5]], "relaxed_in": "r²SCAN", "starting_structure": "a measured one from the Crystallography Open Database"}, "values": {"net_doping_per_cm3": [1e+18, 1e+19, 1e+20, 1e+21], "seebeck_coefficient_microvolt_per_K": {"300 K": [-440, -248, -96, -33], "600 K": [-551, -356, -182, -74], "900 K": [-628, -431, -246, -108]}, "seebeck_coefficient_with_scattering_by_density_of_states_microvolt_per_K": {"300 K": [-383, -194, -43, -26], "600 K": [-472, -276, -97, -30], "900 K": [-534, -337, -151, -49]}, "seebeck_coefficient_by_axis_microvolt_per_K": {"a": {"300 K": [-434, -241, -83, 12], "600 K": [-525, -328, -147, -20], "900 K": [-580, -383, -193, -44]}, "c": {"300 K": [-446, -253, -105, -43], "600 K": [-571, -375, -204, -87], "900 K": [-654, -457, -271, -123]}}, "conductivity_over_relaxation_time_1e18_per_ohm_m_s": {"300 K": [0.044, 0.44, 4.0, 23], "600 K": [0.038, 0.38, 3.5, 23], "900 K": [0.032, 0.32, 3.0, 22]}, "conductivity_over_relaxation_time_by_axis_1e18_per_ohm_m_s": {"a": {"300 K": [0.031, 0.31, 2.6, 6.6], "600 K": [0.024, 0.24, 2.0, 6.6], "900 K": [0.017, 0.17, 1.5, 6.2]}, "c": {"300 K": [0.07, 0.69, 6.7, 57], "600 K": [0.066, 0.66, 6.4, 56], "900 K": [0.062, 0.62, 6.1, 55]}}, "fermi_level_above_the_conduction_band_bottom_eV": {"300 K": [-0.07, 0.0, 0.11, 0.32], "600 K": [-0.2, -0.07, 0.07, 0.31], "900 K": [-0.36, -0.18, 0.02, 0.29]}, "conductivity_mass_in_electron_masses": {"300 K": [0.64, 0.65, 0.71, 1.2], "600 K": [0.74, 0.75, 0.81, 1.2], "900 K": [0.88, 0.88, 0.94, 1.3]}, "seebeck_mass_in_electron_masses": {"300 K": [0.66, 0.67, 0.73, 1.1], "600 K": [0.78, 0.79, 0.88, 1.3], "900 K": [0.95, 0.95, 1.0, 1.3]}, "highest_power_factor_over_relaxation_time_1e10_W_per_m_K2_s": {"300 K": 4.8, "600 K": 14, "900 K": 27}, "doping_at_that_power_factor_per_cm3": {"300 K": 4e+20, "600 K": 4e+20, "900 K": 8e+20}, "seebeck_coefficient_at_that_power_factor_microvolt_per_K": {"300 K": -62, "600 K": -110, "900 K": -118}, "with_a_coefficient_of_at_least_100_microvolt_per_K": {"highest_power_factor_over_relaxation_time_1e10_W_per_m_K2_s": {"300 K": 3.6}, "doping_at_that_power_factor_per_cm3": {"300 K": 6e+19}, "seebeck_coefficient_at_that_power_factor_microvolt_per_K": {"300 K": -118}}, "gap_of_these_bands_eV": 3.22}, "ground_state": {"method": "r²SCAN", "program": "dft", "energy_above_hull_meV_per_atom": 0, "magnetic_order": "none"}, "notes_on_the_results": {"notes": ["The bands have a gap of 3.22 eV, against a gap of 3.25 eV without spin–orbit coupling.", "Within 0.3 eV of their bottom, the conduction bands have minima at Γ (one valley) and at M (3 valleys, in one spin–orbit branch, 0.20 eV higher). Valleys with a barrier of under 15 meV between them count as one. Where the coupling parts the spins, a valley that is named for a point may lie beside it.", "The highest power factor is sought among the dopings of 10¹⁷ to 10²¹ per cm³ that give the coefficient the carriers' own sign, and leave the Fermi level within 0.5 eV of the gap. At 300 K its coefficient is under 100 μV/K in size, so the carriers' own conduction of heat would leave a poor thermoelectric."]}, "run_times": {"this_property": ["r²SCAN+SOC single point with band energies, 3 runs (20 atoms, 54 k-points): from 17 s (bands at 30 k-points) to 36 s (bands at 66 k-points) on 16 vCPUs (AMD EPYC), summing to 73 s.", "BoltzTraP2, band interpolation and Boltzmann transport (20 atoms, 32 bands, 66 irreducible k-points): 8 s on 4 vCPUs (AMD EPYC).", "BoltzTraP2, band interpolation and search for valleys (20 atoms, 32 bands, 66 irreducible k-points): 3 s on 4 vCPUs (AMD EPYC).", "Together these used 20 vCPU-minutes."]}}